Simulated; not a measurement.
{"step": "H2* + Br* → HBr* + H*", "face": "Mo(110)", "about": "Part of a network of reactions for the thermal atomic layer deposition of Mo on itself. The slab was cut from the crystal at rev-vdW-DF2's lattice (a = 3.149 Å), and is 6.7 Å thick, with its lowest 50% of atoms held. In rev-vdW-DF2's tests of this slab with Cl, CO and an adatom, a finer k-mesh than the energies' moved an energy of adsorption by up to 0.03 eV (1.5%), a wider cell (where the site was the same) by 0.02 eV (0.8%), and more held layers by 0.02 eV (0.9%), where the percentages are of those energies' mean size. ", "method": "Plane-wave PAW DFT in our DFT code. rev-vdW-DF2 made the structures and vibrations, from starts that learned potentials proposed, and r²SCAN+rVV10, optB88-vdW and RPBE are single points on those structures. optB88-vdW is close kin to rev-vdW-DF2, so their agreement shows little, and RPBE has no dispersion, so it binds large fragments too weakly. A star marks what is adsorbed. Each fragment is alone in its cell on a clean face, where a film that grows is crowded and rough. Energies are electronic, with no zero-point energy unless they say so. The slab is Mo64, with its lowest 32 atoms held, in a cell of 1.12 nm² by 25 Å, with a dipole correction. Its k-mesh is 2×2 shifted for structures and 3×3 for energies, which are extrapolated from a Gaussian smearing of 0.2 eV. Each energy had a search for lower electronic states. rev-vdW-DF2's also tested for a magnet, and the other methods have spin only where it found one. Reactants and products are each at their lowest found, and apart, from runs that aren't among those timed here. For a metal complex that any cycle doses, a whole silane, H2, O2, O3 and N2O, that is only among the forms in which it lands from the gas.", "search": "The learned potential PET-MAD began 36 scans and 80 guesses with the bonds half made, and refined the lowest.", "known_errors": ["Against 9 binding energies of H, O and small molecules on Ru, Rh and Ir, derived from measurements, the mean absolute error was 0.33 eV (29% of the mean size) in rev-vdW-DF2, 0.49 (43%) in r²SCAN+rVV10, 0.33 (29%) in optB88-vdW and 0.29 (25%) in RPBE. In rev-vdW-DF2, all of them were too strong. RPBE's error is mostly that of NH₃ and two alkanes, which it binds too weakly or not at all. In rev-vdW-DF2, 7 differences between them of over 0.2 eV (0.61 on average) were 25% off, and 100% had the right sign. So rev-vdW-DF2 missed our pass mark (0.2 eV and 25%, with differences under 50% off and 85% right in sign). Trends between faces are barely tested. No measured case had a halogen, a precursor or a large ligand, or was on Mo or a compound.", "A random 162 steps were searched again on PET-MAD alone, about three times as hard and from another seed. In rev-vdW-DF2 its top was over 0.1 eV lower (about 14% of a typical barrier) in 24, and that much higher in 11. Only 10 of the lower ones were converged saddles that lead to the products, and those were at most 0.5 eV lower.", "As a test of the program alone, VASP made r²SCAN+rVV10 single points on the same structures for 1099 steps of smaller fragments without spin. Its barriers differed from our DFT code's by a mean 0.004 eV (0.6% of their mean size), and by at most 0.03."], "outcome": "Its barrier is unknown, which doesn't show that the step is slow. The search with the potential found no path from these reactants to these products.", "reaction_energy_eV": {"rev-vdW-DF2": 1.55, "r²SCAN+rVV10": 1.65, "optB88-vdW": 1.57, "RPBE": 1.53, "range": "0.12 eV, 8% of their mean size (0.10 eV without RPBE)", "signs": "agree"}, "run_times": ["a search for a fragment's poses with the learned potential PET-MAD (66 atoms): 113 s on 16 vCPUs (AMD EPYC).", "a search for a step's saddles with the learned potential PET-MAD (67 atoms): 347 s on 16 vCPUs (AMD EPYC)."]}